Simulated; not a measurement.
{"property": "cleavage", "host": "Rh", "host_structure": "fcc", "plane": "(1 1 0)", "series": ["The cleavage of fcc Rh", "The cleavage of fcc crystals on (1 1 0)"], "definition": "The work of separation is the energy to part the crystal at a cut, per unit area, and so is the sum of the two new faces' energies. The rigid one moves the two sides apart with no atom relaxed, and the traction is its slope with the opening. The cut is the one with the lowest relaxed work that was found in the plane's own cell, and the lowest work also counts any wider cell that was searched. Griffith's toughness is the stress intensity at which a sharp mode-I crack on this plane releases the lowest work, by anisotropic elasticity in plane strain. It is given as a range over the directions of the crack's front. It leaves out lattice trapping and plastic flow, so a ductile metal's real toughness is far higher. The z axis is the plane's normal, so a slab's upper face is (1 1 0).", "method": "r²SCAN in VASP 6.6.1 (a patched build), on 12 atoms that are 16.1 Å thick, in a cell of 2.69 × 3.80 Å, with about 12.5 Å of vacuum once they're apart. The learned potential PET-MAD ranked 1 cut of the plane's own cell, and searched the lowest for other forms, in 32 relaxations from shakes and bursts of heat. It searched 3 doubled cells and the 2×2 one likewise, for reconstructions and stepped cuts, in 365 more. r²SCAN then relaxed the starts that are listed, and every value and structure here is DFT's. No atom was added or removed, and a reconstruction of a longer period would be missed. Proposed forms in which a layer peels off, or a whole dense plane of a clean face slides onto other sites, were left out, since in a metastable crystal they begin another phase. The slab's middle, with 4 of its atoms, was held as in the crystal. The rest was relaxed on 128 k-points, and the energy is on 320 k-points, with Methfessel–Paxton smearing of 0.16 eV and, where its faces differ, a dipole correction. A relaxation had that only if the slab has a gap and its two vacuum levels differ by over 1 eV. The closed cell has the same points in the plane, and its cut was opened by lengthening its third vector, with fewer points along that as it opens, which can move the curve's tail by up to 3% of the work. All values are from plane waves to 600 eV and the PAW dataset Rh_sv_GW. Stresses were corrected for the basis's Pulay stress. Moments, parallel on each face, were tried on any d elements among the atoms that lose bonds. A magnetic state is given if it's over 4 meV lower, so where moments are just setting in, a traction can be too high by a few per cent of the peak. PBEsol, RPBE and r²SCAN+rVV10 repeated the key energies, and the traction at r²SCAN's peak, as single points on its structures, strained to their own lattices, but for r²SCAN+rVV10, which is on r²SCAN's. The other functionals had the starting moments of r²SCAN's magnetic states, and tried no others. Bader's charges are from critic2. Neighbours are listed out to 3.28 Å, or to 1.22 times the nearest one's distance if that is more, and gaps are those on the k-mesh. There is no spin–orbit coupling, zero-point motion or temperature.", "known_errors": "The main method missed its check against published measurements, most of them taken from abstracts or at second hand: Griffith's toughness was off by 64% (1.3 MPa√m) at the median of 12 measured planes of metallic crystals, and too low in 9, as plastic flow adds to the real one, and the order was right in 60% of the pairs whose measurements differ by over 30%. The plane of lowest toughness was one that is seen to cleave most readily in 36 of 47 crystals. In a sample of planes, a finer k-mesh or a thicker slab moved the work by under 1%, but by 3% where a face reconstructs deeply. Single points in a second code, our DFT code, on the same structures gave most works within 2%, and all within about 4%. With dispersion a slab still attracts its images: twice the vacuum raised such functionals' works by up to 0.013 J/m², which is 3% of a layered crystal's. A harder search of the wider cells was then added wherever a wider form competes, except in metallic elements, but such a plane may have a still lower one. The traction is that of the cut of the lowest rigid work, and on the learned potential another cut's peak is over 10% lower in 4% of planes.", "doubts": ["Some of these results are doubtful; see the notes after them."], "rigid_work_of_separation_J_per_m2": {"r2SCAN": 5.46, "PBEsol": 6.05, "RPBE": 4.53, "r2SCAN+rVV10": 6.28}, "relaxed_work_of_separation_J_per_m2": {"r2SCAN": 5.25, "PBEsol": 5.81, "RPBE": 4.33, "r2SCAN+rVV10": 6.06}, "agreement_on_the_lowest_work": "The methods span 1.73 J/m², or 32% of their mean size.", "peak_traction_GPa": {"r2SCAN": 33.7, "PBEsol": 36.8, "RPBE": 28.9, "r2SCAN+rVV10": 36.2}, "agreement_on_the_traction": "The methods span 7.9 GPa, or 23% of their mean size.", "opening_at_the_peak_r2SCAN_ang": 0.55, "Griffith_toughness_r2SCAN_MPa_sqrt_m": [1.49, 1.57], "stiffness_along_the_normal_r2SCAN_GPa": 521, "cut": {"bonds_broken_in_the_cell": "6 Rh–Rh of 2.69 Å", "outermost_atoms": "1 Rh on both faces", "gap_between_its_atomic_planes_ang": 1.34, "bonds_broken_per_nm2": 58.8, "rigid_work_per_broken_bond_r2SCAN_eV": 0.58}, "perfect_crystal_r2SCAN": {"space_group": "Fm-3m (225)", "conventional_cell_to_which_the_indices_refer": {"a_ang": 3.8}, "atoms": [{"element": "Rh", "neighbours_ang": "12 Rh at 2.687", "bader_charge_e": 0.0}]}, "rigid_opening_r2SCAN": {"columns": ["opening_ang", "energy_J_per_m2", "traction_GPa", "largest_moment_muB"], "rows": ["0 | 0.0 | -0.08 | –", "0.15 | 0.16 | 19.5 | –", "0.3 | 0.535 | 29.3 | –", "0.45 | 1.01 | 33.1 | –", "0.55 | 1.345 | 33.7 | –", "0.6 | 1.514 | 33.6 | –", "0.8 | 2.169 | 31.6 | –", "1.05 | 2.883 | 26.4 | 0.6", "1.4 | 3.696 | 20.1 | 0.75", "1.9 | 4.49 | 12.1 | 0.87", "2.6 | 5.062 | 5.36 | 0.93", "3.6 | 5.364 | 1.44 | 0.94", "apart | 5.459 | – | 0.94"]}, "starts_on_the_coarser_mesh_r2SCAN": [{"start": "the rigid cut", "work_J_per_m2": 5.34}, {"start": "a trial of moments", "work_J_per_m2": 5.25, "ended": "as the one given"}, {"start": "a shake of the best", "work_J_per_m2": 5.25}], "relaxed_slab_r2SCAN": {"work_function_eV": 4.5, "moment_muB_per_cell": 2.79, "outermost_atoms_of_either_face": [{"element": "Rh", "depth_ang": 0.0, "moved_outwards_ang": -0.11, "moved_sideways_ang": 0.0, "neighbours_ang": "1 Rh at 2.595, 4 Rh at 2.619, 2 Rh at 2.687", "bader_charge_e": -0.02, "moment_muB": 0.8}, {"element": "Rh", "depth_ang": 1.2, "moved_outwards_ang": 0.03, "moved_sideways_ang": 0.0, "neighbours_ang": "4 Rh at 2.619, 2 Rh at 2.687, 4 Rh at 2.713, 1 Rh at 2.742", "bader_charge_e": 0.0, "moment_muB": 0.49}], "structure": {"cell_ang": [[2.687, 0.0, 0.0], [0.0, 3.8, 0.0], [0.0, 0.0, 27.3]], "atoms_ang": ["Rh 1.344 1.900 6.360", "Rh 2.687 3.800 7.561", "Rh 4.031 5.700 8.955", "Rh 5.374 7.600 10.303", "Rh 6.718 9.500 11.624", "Rh 8.061 11.401 12.968", "Rh 9.405 13.301 14.311", "Rh 10.749 15.201 15.655", "Rh 12.092 17.101 16.977", "Rh 13.436 19.001 18.324", "Rh 14.779 20.901 19.719", "Rh 16.123 22.801 20.920"]}}, "notes_on_the_results": {"doubts": ["From either of two starts, a single point for PBEsol's value kept under half the moments of the state that it repeats, so it may be another magnetic state's.", "From either of two starts, a single point for RPBE's value kept under half the moments of the state that it repeats, so it may be another magnetic state's.", "r²SCAN gave the host's atoms at the faces moments of up to 0.94 μB, though the crystal isn't a magnet. It tends to overstate metals' magnetism."]}, "run_times": ["r²SCAN relaxation of the crystal, in VASP (1 atoms): 168 s on 16 vCPUs (AMD EPYC).", "a search of cuts and their faces on the learned potential PET-MAD (12 atoms): 92 s on 16 vCPUs (AMD EPYC).", "r²SCAN relaxation of a slab, in VASP, 2 runs (12 atoms): 1,559 to 2,884 s each on 16 vCPUs (AMD EPYC).", "r²SCAN relaxation of a slab, from a shake, in VASP (12 atoms): 11,059 s on 16 vCPUs (AMD EPYC).", "r²SCAN single point of the closed cell, in VASP (12 atoms): 1,046 s on 16 vCPUs (AMD EPYC).", "r²SCAN single point of a slab, in VASP, 2 runs (12 atoms): 2,909 to 3,909 s each on 16 vCPUs (AMD EPYC, Intel Xeon).", "r²SCAN single point of a partly opened cut, in VASP, 11 runs (12 atoms): 1,066 to 8,898 s each on 16 vCPUs (AMD EPYC, Intel Xeon).", "PBEsol relaxation of the crystal, in VASP (1 atoms): 27 s on 16 vCPUs (AMD EPYC).", "PBEsol single point of the closed cell, in VASP (12 atoms): 510 s on 16 vCPUs (AMD EPYC).", "PBEsol single point of a slab, in VASP, 4 runs (12 atoms): 1,477 to 1,935 s each on 16 vCPUs (AMD EPYC).", "PBEsol single point of a partly opened cut, in VASP (12 atoms): 581 s on 16 vCPUs (AMD EPYC).", "RPBE relaxation of the crystal, in VASP (1 atoms): 35 s on 16 vCPUs (AMD EPYC).", "RPBE single point of the closed cell, in VASP (12 atoms): 591 s on 16 vCPUs (AMD EPYC).", "RPBE single point of a slab, in VASP, 4 runs (12 atoms): 2,103 to 4,181 s each on 16 vCPUs (AMD EPYC, Intel Xeon).", "RPBE single point of a partly opened cut, in VASP (12 atoms): 1,261 s on 16 vCPUs (AMD EPYC).", "r²SCAN+rVV10 single point of the closed cell, in VASP (12 atoms): 839 s on 16 vCPUs (AMD EPYC).", "r²SCAN+rVV10 single point of a slab, in VASP, 2 runs (12 atoms): 2,900 to 3,948 s each on 16 vCPUs (AMD EPYC).", "r²SCAN+rVV10 single point of a partly opened cut, in VASP (12 atoms): 1,514 s on 16 vCPUs (AMD EPYC).", "a search of faces in a wider cell on the learned potential PET-MAD, 4 runs (24 to 48 atoms): 126 to 811 s each on 16 vCPUs (AMD EPYC, Intel Xeon).", "r²SCAN phonons and stiffness of the unstrained crystal, in VASP (32 atoms): 3,901 s on 32 vCPUs (AMD EPYC)."]}